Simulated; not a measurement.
{"formula": "CsRbMoSeS2", "space_group": "C2/m", "property": "band gap", "method": {"name": "HSE06, without phonons or spin–orbit coupling", "program": "dft", "known_error": "In our one test on a magnet of a 4d or 5d metal HSE06's gap was about 2 eV wider than the measured one, and in 44 magnetic insulators of 3d metals it missed by 0.7 eV on average."}, "notes": ["An atomic sphere holds only a third to three quarters of a 4d or 5d ion's spin.", "Coordinates of k are in the reciprocal axes of the conventional cell.", "The remaining notes are on the crystal's structure and ground state.", "r²SCAN+rVV10 can choose the wrong magnetic order, or give one to a crystal that really has none."], "caution": "Some of these results are doubtful; see the notes after them.", "structure": {"cell": {"a": 13.782, "b": 7.121, "c": 10.055, "beta": 126.44}, "sites": [["Cs", "4i", 0.2127, 0, 0.8276], ["Rb", "4i", 0.4221, 0, 0.6441], ["Mo", "4i", 0.1082, 0, 0.1652], ["Se", "4i", 0.1115, 0, 0.4037], ["S", "4g", 0, 0.2543, 0], ["S", "4i", 0.2965, 0, 0.2377]], "relaxed_in": "r²SCAN+rVV10", "starting_structure": "a calculated one from the Open Quantum Materials Database"}, "values": {"band_gap_eV": 1.28, "gap_type": "indirect", "valence_top_at": "zone-boundary point k = (1, 0, 0)", "conduction_bottom_at": "zone-boundary point k = (1, 0, −0.5)", "least_direct_gap_eV": 1.32, "least_direct_gap_at": "zone-boundary point k = (1, 0, −0.5)", "sizes_of_the_largest_moments_within_atomic_spheres_μB": {"Mo": 0.64}}, "ground_state": {"method": "r²SCAN+rVV10", "program": "dft", "energy_above_hull_meV_per_atom": 31, "band_gap_eV": 0.51, "magnetic_order": "antiferromagnetic"}, "notes_on_the_results": {"notes": ["HSE06 can hold up moments and open a false gap in a compound of a 4d or 5d metal that is really a metal, as many ruthenates and molybdates are.", "The remaining notes are on the crystal's structure and ground state.", "The crystal's relaxation began in space group P-1 with 12 atoms in the primitive cell, and ended within 0.03 Å of the higher symmetry of space group C2/m."]}, "run_times": {"this_property": ["HSE06 single point with band energies (12 atoms, 18 k-points, bands at 7 k-points, spin-polarised): 88 s on 16 vCPUs (Intel Xeon)."]}}